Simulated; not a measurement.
{"formula": "Cr2GeC", "space_group": "P6_3/mmc", "property": "formation and cohesive energy", "units": {"formation energy": "eV per atom", "cohesive energy": "eV per atom"}, "notes": ["These energies are for 0 K, without zero-point motion, and without spin–orbit coupling unless their method names it.", "The starting structure is a calculated one from the Materials Project, with 8 atoms in the primitive cell.", "Each ground state has the lowest of a few collinear magnetic orders, which needn't be the real crystal's.", "A method without structure_from relaxed the crystal itself. Its time sums all of its runs on this crystal, with any search of magnetic orders. A method with structure_from starts from that ground state, whose runs its time leaves out, and so does one with relaxed_again_from, which then relaxes the crystal by its own method. Runs on elements and free atoms, which many crystals share, are mostly left out too. Machines differ, so like runs' times can differ severalfold. K-points are counted before symmetry."], "calculated": {"the local density approximation": [{"method": "LDA", "program": "our DFT code", "notes": ["Its PAW files were made for PBE, and in tests two programs' LDA formation energies typically differed by 0.01 eV per atom, and by 0.02 in oxides."], "values": {"formation energy": -0.174}, "magnetic_order": "none", "vCPU_hours": 0.28, "longest_run": "Our DFT code, LDA relaxation (8 atoms, 432 k-points, spin-polarised, 7 steps): 26 s on 4 vCPUs (Intel Xeon)"}], "GGAs": [{"method": "BLYP", "program": "our DFT code", "values": {"formation energy": 0.029}, "magnetic_order": "antiferromagnetic", "vCPU_hours": 1.3, "longest_run": "Our DFT code, BLYP relaxation (8 atoms, 676 k-points, spin-polarised, 8 steps): 1.9 min on 4 vCPUs (Intel Xeon)"}, {"method": "PBE", "program": "our DFT code", "values": {"formation energy": -0.09}, "magnetic_order": "antiferromagnetic", "vCPU_hours": 1.2, "longest_run": "Our DFT code, PBE relaxation (8 atoms, 432 k-points, spin-polarised, 12 steps): 92 s on 4 vCPUs (Intel Xeon)"}, {"method": "PBEsol", "program": "our DFT code", "values": {"formation energy": -0.163}, "magnetic_order": "antiferromagnetic, undecided", "vCPU_hours": 0.9, "longest_run": "Our DFT code, PBEsol relaxation (8 atoms, 432 k-points, spin-polarised, 8 steps): 43 s on 4 vCPUs (Intel Xeon)"}, {"method": "revPBE", "program": "our DFT code", "values": {"formation energy": -0.064}, "magnetic_order": "antiferromagnetic", "vCPU_hours": 1.0, "longest_run": "Our DFT code, revPBE single point (8 atoms, 432 k-points, spin-polarised, light settings): 70 s on 16 vCPUs (Intel Xeon)"}, {"method": "RPBE", "program": "our DFT code", "values": {"formation energy": -0.054}, "magnetic_order": "antiferromagnetic", "vCPU_hours": 1.7, "longest_run": "Our DFT code, RPBE relaxation (16 atoms, 273 k-points, spin-polarised, 8 steps): 75 s on 16 vCPUs (Intel Xeon)"}], "GGAs with dispersion forces": [{"method": "BEEF-vdW", "program": "VASP 6.6.1", "values": {"formation energy": -0.041}, "magnetic_order": "antiferromagnetic"}, {"method": "optB86b-vdW", "program": "VASP 6.6.1", "values": {"formation energy": -0.131}, "magnetic_order": "antiferromagnetic"}, {"method": "optB88-vdW", "program": "VASP 6.6.1", "values": {"formation energy": -0.091}, "magnetic_order": "antiferromagnetic"}, {"method": "PBE+D3", "program": "our DFT code", "values": {"formation energy": -0.133}, "magnetic_order": "antiferromagnetic", "vCPU_hours": 1.3, "longest_run": "Our DFT code, PBE+D3 single point (8 atoms, 432 k-points, spin-polarised, light settings): 4.6 min on 4 vCPUs (Intel Xeon)"}, {"method": "rev-vdW-DF2", "program": "VASP 6.6.1", "values": {"formation energy": -0.12}, "magnetic_order": "antiferromagnetic"}, {"method": "revPBE+D3", "program": "our DFT code", "values": {"formation energy": -0.154}, "magnetic_order": "antiferromagnetic", "vCPU_hours": 1.0, "longest_run": "Our DFT code, revPBE+D3 single point (8 atoms, 432 k-points, spin-polarised, light settings): 96 s on 4 vCPUs (AMD EPYC)"}, {"method": "rVV10", "program": "VASP 6.6.1", "values": {"formation energy": 0.006}, "magnetic_order": "antiferromagnetic"}, {"method": "vdW-DF-cx", "program": "VASP 6.6.1", "values": {"formation energy": -0.161}, "magnetic_order": "antiferromagnetic"}, {"method": "vdW-DF2", "program": "VASP 6.6.1", "values": {"formation energy": 0.109}, "magnetic_order": "antiferromagnetic"}, {"method": "vdW-DF3-opt2", "program": "VASP 6.6.1", "values": {"formation energy": -0.124}, "magnetic_order": "antiferromagnetic"}], "meta-GGAs": [{"method": "LAK", "program": "VASP 6.6.1", "values": {"formation energy": 0.083}, "magnetic_order": "antiferromagnetic"}, {"method": "MS2", "program": "VASP 6.6.1", "notes": ["In our tests on magnetic metals, MS2's runs in VASP on one structure settled in states up to 0.17 eV per atom apart."], "values": {"formation energy": -0.041}, "magnetic_order": "ferrimagnetic, undecided", "notes_on_the_results": {"notes": ["Its ground state is ferrimagnetic by opposed spins, unequal in size or number, on sites that are all alike in the starting structure."]}}, {"method": "revTPSS", "program": "VASP 6.6.1", "notes": ["In our tests this functional took one or more elements, which it isn't run on, to energies that seem too low by over 0.1 eV per atom. A compound could do the same."], "values": {"formation energy": -0.154}, "magnetic_order": "antiferromagnetic"}, {"method": "r²SCAN", "program": "our DFT code", "values": {"formation energy": -0.043, "cohesive energy": 4.66}, "magnetic_order": "antiferromagnetic", "vCPU_hours": 3.2, "longest_run": "Our DFT code, r²SCAN relaxation (8 atoms, 588 k-points, spin-polarised, 9 steps): 3.3 min on 16 vCPUs (Intel Xeon)"}, {"method": "r²SCAN", "program": "VASP 6.6.1", "values": {"formation energy": -0.046, "cohesive energy": 4.65}, "magnetic_order": "antiferromagnetic"}, {"method": "r²SCAN+D3", "program": "our DFT code", "values": {"formation energy": -0.061}, "magnetic_order": "antiferromagnetic", "vCPU_hours": 3.9, "longest_run": "Our DFT code, r²SCAN+D3 relaxation (8 atoms, 676 k-points, spin-polarised, 6 steps): 5.2 min on 16 vCPUs (Intel Xeon)"}, {"method": "r²SCAN+D4", "program": "our DFT code", "values": {"formation energy": -0.065}, "magnetic_order": "ferrimagnetic", "vCPU_hours": 3.5, "longest_run": "Our DFT code, r²SCAN+D4 relaxation, with its SCF unconverged (8 atoms, 676 k-points, spin-polarised, 7 steps): 4.8 min on 16 vCPUs (Intel Xeon)"}, {"method": "r²SCAN+rVV10", "program": "our DFT code", "values": {"formation energy": -0.068, "cohesive energy": 4.88}, "magnetic_order": "ferrimagnetic", "vCPU_hours": 2.6, "longest_run": "Our DFT code, r²SCAN+rVV10 relaxation (8 atoms, 676 k-points, spin-polarised, 6 steps): 99 s on 16 vCPUs (AMD EPYC)"}, {"method": "SCAN", "program": "VASP 6.6.1", "values": {"formation energy": -0.042}, "magnetic_order": "antiferromagnetic"}], "hybrid functionals": [{"method": "B3LYP", "program": "our DFT code", "values": {"formation energy": 0.11}, "magnetic_order": "antiferromagnetic", "vCPU_hours": 19, "longest_run": "Our DFT code, B3LYP relaxation (8 atoms, 243 k-points, spin-polarised, 5 steps): 20 min on 16 vCPUs (Intel Xeon)"}, {"method": "HSE06", "program": "our DFT code", "values": {"formation energy": 0.052}, "magnetic_order": "antiferromagnetic", "vCPU_hours": 11, "longest_run": "Our DFT code, HSE06 relaxation (8 atoms, 243 k-points, spin-polarised, 5 steps): 7.0 min on 16 vCPUs (AMD EPYC)"}, {"method": "HSE06+D3", "program": "our DFT code", "values": {"formation energy": 0.0}, "magnetic_order": "antiferromagnetic", "vCPU_hours": 9.7, "longest_run": "Our DFT code, HSE06+D3 relaxation (8 atoms, 243 k-points, spin-polarised, 5 steps): 7.8 min on 16 vCPUs (AMD EPYC)"}, {"method": "HSEsol", "program": "our DFT code", "values": {"formation energy": 0.005}, "magnetic_order": "antiferromagnetic", "vCPU_hours": 9.8, "longest_run": "Our DFT code, HSEsol relaxation (8 atoms, 243 k-points, spin-polarised, 6 steps): 8.3 min on 16 vCPUs (Intel Xeon)"}, {"method": "PBE0", "program": "our DFT code", "values": {"formation energy": 0.063}, "magnetic_order": "antiferromagnetic", "vCPU_hours": 22, "longest_run": "Our DFT code, PBE0 relaxation (8 atoms, 243 k-points, spin-polarised, 5 steps): 18 min on 16 vCPUs (AMD EPYC)"}, {"method": "r²SCAN0", "program": "our DFT code", "values": {"formation energy": 0.077}, "magnetic_order": "antiferromagnetic", "vCPU_hours": 12, "longest_run": "Our DFT code, r²SCAN0 relaxation (8 atoms, 243 k-points, spin-polarised, 5 steps): 6.9 min on 16 vCPUs (AMD EPYC)"}, {"method": "r²SCANh", "program": "our DFT code", "values": {"formation energy": 0.011}, "magnetic_order": "antiferromagnetic", "vCPU_hours": 13, "longest_run": "Our DFT code, r²SCANh relaxation (8 atoms, 243 k-points, spin-polarised, 12 steps): 25 min on 16 vCPUs (Intel Xeon)"}]}, "without_a_value": [{"methods": ["AM05 in VASP"], "why": "It ran, and gave no value of this that we count. Its report says: Elemental C couldn't be calculated in AM05, so there is no formation energy."}, {"methods": ["PBE+U in our DFT code"], "why": "Our set-up doesn't run it: PBE+U's Hubbard U and elements' energies were fitted to oxides, and don't hold in an alloy."}, {"methods": ["OFR2 in VASP"], "why": "It gave no result. The electrons settled in another state when the bands were calculated."}]}